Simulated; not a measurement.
{"formula": "CaIr2Ga2", "space_group": "P4/nmm", "property": "electric field gradients and quadrupole couplings", "method": {"name": "r²SCAN", "program": "dft", "known_error": "These runs use's own PAW data, which differ from the ground state's."}, "notes": ["The gradients are for atoms at rest. Vzz is the tensor's principal value of largest size. A coupling is the size of eQVzz/h, for the isotope's tabulated quadrupole moment Q (Stone, IAEA, INDC(NDS)-0833, 2021). A site's number counts its element's sites in the structure's order.", "Spin–orbit coupling is left out, which can move the gradients at and beside Ir. In our tests it moved some heavy elements' by next to nothing, and Bi's in Bi₂Se₃ by over half."], "caution": "Some of these results are doubtful; see the notes after them.", "values": {"sites": {"Ca": {"Vzz_1e21_V_per_m2": 0.09, "asymmetry": 0.0, "isotope": "43Ca", "quadrupole_coupling_size_MHz": 0.088, "highest_NQR_line_MHz": 0.019}, "Ir1": {"Vzz_1e21_V_per_m2": 26.3, "asymmetry": 0.0, "Vzz_axis": "along c", "isotope": "191Ir", "quadrupole_coupling_size_MHz": 519, "highest_NQR_line_MHz": 260}, "Ir2": {"Vzz_1e21_V_per_m2": -7.83, "asymmetry": 0.0, "Vzz_axis": "along c (towards a neighbouring Ga)", "isotope": "191Ir", "quadrupole_coupling_size_MHz": 154, "highest_NQR_line_MHz": 77.2}, "Ga1": {"Vzz_1e21_V_per_m2": -0.54, "asymmetry": 0.0, "isotope": "69Ga", "quadrupole_coupling_size_MHz": 2.24, "highest_NQR_line_MHz": 1.12}, "Ga2": {"Vzz_1e21_V_per_m2": -2.71, "asymmetry": 0.0, "isotope": "69Ga", "quadrupole_coupling_size_MHz": 11.2, "highest_NQR_line_MHz": 5.6}}}, "structure": {"origin_choice": 2, "cell": {"a": 4.237, "c": 10.121}, "sites": [["Ca", "2c", 0.25, 0.25, 0.2383], ["Ir", "2a", 0.75, 0.25, 0], ["Ir", "2c", 0.25, 0.25, 0.6289], ["Ga", "2b", 0.75, 0.25, 0.5], ["Ga", "2c", 0.25, 0.25, 0.8727]], "relaxed_in": "r²SCAN", "starting_structure": "a calculated one from the Open Quantum Materials Database"}, "ground_state": {"method": "r²SCAN", "program": "dft", "energy_above_hull_meV_per_atom": 0, "magnetic_order": "none"}, "notes_on_the_results": {"notes": ["By Löwdin's projections in the DFT code, Ir1's d orbitals hold 8.17 electrons, and dxy + dx²−y² − (dxz + dyz)/2 − dz² is −0.18, with z along the axis of Vzz; Ir2's d orbitals hold 8.26 electrons, and dxy + dx²−y² − (dxz + dyz)/2 − dz² is +0.03, with z along the axis of Vzz. These counts move charge from anions to cations, so they compare only between sites with like neighbours, and to about 0.03 electron. A positive imbalance makes Vzz more positive, but uneven p orbitals, which aren't counted, often outweigh it.", "The gradient at Ir1 and Ir2 is less sure than the known error says.", "At Ca, Ga1 and Ga2, a coarser mesh of k-points may change the gradient by up to a quarter, or by 0.04 × 10²¹ V/m² where it is small."]}, "run_times": {"this_property": ["r²SCAN single point with electric field gradients (10 atoms, 2,250 k-points): 2.5 min on 4 vCPUs (Intel Xeon).", "r²SCAN single point with electric field gradients on a coarser k-mesh as a check (10 atoms, 1,024 k-points): 43 s on 4 vCPUs (Intel Xeon).", "r²SCAN single point (10 atoms, 486 k-points): 24 s on 4 vCPUs (AMD EPYC).", "Together these used 14 vCPU-minutes."]}}